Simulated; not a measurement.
{"formula": "RbTiO(PO4)", "space_group": "Pna2_1", "property": "the elastic constants, and the bulk, shear and Young's moduli", "method": {"name": "small strains, starting from the crystal as relaxed in r²SCAN+rVV10", "program": "our DFT code", "run_in": "r²SCAN+rVV10", "as_run": ["Our DFT code strained the relaxed crystal, in r²SCAN+rVV10."], "in_general": "The cell is strained slightly along each independent direction, its atoms are relaxed, and the elastic constants are read from the stresses, in the ground state's own method and magnetic order. The moduli are Hill's means for a dense polycrystal at 0 K. They say how a perfect crystal gives at first, and nothing of when it yields or breaks. Our DFT code, VASP or ABINIT gives the forces and stresses, and our own scripts fit the constants to them. Outside our DFT code they also relax the atoms, and they correct VASP's stress for its cutoff."}, "notes": ["Our DFT code strained the relaxed crystal, in r²SCAN+rVV10."], "values": {"bulk_modulus_in_GPa": 93, "shear_modulus_in_GPa": 57, "Young's_modulus_in_GPa": 142}, "structure": {"cell": {"a": 12.924, "b": 6.498, "c": 10.512}, "sites": [["Rb", "4a", 0.1065, 0.1899, 0], ["Rb", "4a", 0.1158, 0.7827, 0.2478], ["Ti", "4a", 0.1283, 0.4988, 0.5668], ["Ti", "4a", 0.2466, 0.7618, 0.8165], ["P", "4a", 0.0005, 0.3337, 0.3123], ["P", "4a", 0.18, 0.003, 0.56], ["O", "4a", 0.0129, 0.4801, 0.4248], ["O", "4a", 0.013, 0.5401, 0.6888], ["O", "4a", 0.0948, 0.8067, 0.8333], ["O", "4a", 0.0983, 0.201, 0.2928], ["O", "4a", 0.1124, 0.1921, 0.5886], ["O", "4a", 0.1137, 0.8133, 0.5296], ["O", "4a", 0.2206, 0.4606, 0.4304], ["O", "4a", 0.2228, 0.5506, 0.6842], ["O", "4a", 0.2484, 0.4602, 0.1742], ["O", "4a", 0.2478, 0.5436, 0.945]], "relaxed_in": "r²SCAN+rVV10", "starting_structure": "a measured one from the Crystallography Open Database"}, "notes_on_the_results": {"notes": ["Elastic constants in GPa (atoms relaxed under strains of about 1%, x along a and y in the plane of a and b): C₁₁ = 173, C₁₂ = 45.4, C₁₃ = 51.1, C₂₂ = 170, C₂₃ = 61.3, C₃₃ = 178, C₄₄ = 58.7, C₅₅ = 57.1, C₆₆ = 48.5.", "A polycrystal, by Hill's mean: bulk modulus 92.8 GPa, shear modulus 56.8 GPa, Young's modulus 142 GPa, Poisson's ratio 0.25."]}, "run_times": {"this_calculation": ["Our DFT code, r²SCAN+rVV10 relaxation in a fixed cell for the elastic constants, 7 runs (64 atoms, 24 k-points): from 32 s (2 steps) to 2.6 min (6 steps) on 16 vCPUs (AMD EPYC), summing to 11 min."]}}